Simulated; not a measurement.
{"formula": "Cs2Co2PdSe4", "space_group": "Fmmm", "property": "orbital make-up of the electronic states", "method": {"name": "r²SCAN+rVV10, with Löwdin's projections of the states", "program": "our DFT code", "known_error": "In our tests on 61 crystals, our DFT code and VASP agreed within 0.05 eV on a centre and 1 point on a share nine times in ten, but another choice of orbitals often changes a share by 10 to 60% of itself, and typically moves a centre by 0.1 eV, or by 0.3 for an early metal's d and 0.7 for a metal's p."}, "notes": ["Our DFT code projects the states on free atoms' orbitals, made orthogonal by Löwdin's method, and our own script averages over energy, so counts and shares are approximate.", "A shell's centre is the mean energy of the middle 80% of its filled states, over all its element's atoms, and its marks are the means around their 10% and 90% points. Its count includes its share of the bonds, so a formally empty shell has one too.", "Energies are from the valence-band top, and states are counted down to −12 eV, or −17 for Cs 5p and Se 4p. A shell may have gaps between its marks, so its centre is a mean and needn't be a level. Weight in a distant band can pull a mark far out, and the centre too.", "The shares of the highest filled and the lowest empty state are means over any states that are degenerate with them. Those within 0.3 eV can differ, since a flatter band nearby can outweigh that state.", "The rest of the states lies in shells that aren't named, such as most elements' outer s, or in no orbital, as between the atoms. Most metals' empty p shells aren't projected on, so their neighbours' counts and shares take in part of that weight.", "The empty d shell of Cs isn't projected on, so the other atoms' shares take in part of that weight.", "These states are calculated without spin–orbit coupling, which would split Cs 5p and Se 4p.", "The remaining notes are on the crystal's structure and ground state.", "r²SCAN's large moments can open a gap in a chalcogenide or pnictide of Fe, Co or Ni that is really a metal, as FeSe is, though a real gap may also be over twice as wide.", "r²SCAN+rVV10 can choose the wrong magnetic order, or give one to a crystal that really has none."], "caution": "The crystal's structure or ground state is in some doubt; see the notes after the results.", "structure": {"cell": {"a": 6.191, "b": 10.795, "c": 14.457}, "sites": [["Cs", "8i", 0, 0, 0.3386], ["Co", "8e", 0.25, 0.25, 0], ["Pd", "4a", 0, 0, 0], ["Se", "16m", 0, 0.1755, 0.1097]], "relaxed_in": "r²SCAN+rVV10", "starting_structure": "a calculated one, made by putting other elements into a structure from the Materials Project or the Crystallography Open Database and relaxing it with the learned potential PET-OMat"}, "values": {"filled_shells": {"Cs 5p": {"electrons_per_atom": 6.0, "centre_eV": -9.1, "lower_mark_eV": -9.5, "upper_mark_eV": -8.7}, "Co 3d": {"electrons_per_atom": 7.7, "centre_eV": -1.71, "lower_mark_eV": -3.9, "upper_mark_eV": -0.3}, "Pd 4d": {"electrons_per_atom": 9.1, "centre_eV": -2.98, "lower_mark_eV": -5.0, "upper_mark_eV": -1.6}, "Se 4p": {"electrons_per_atom": 4.7, "centre_eV": -3.34, "lower_mark_eV": -5.3, "upper_mark_eV": -1.2}}, "shares_within_0.3_eV_of_the_valence_band_top_percent": {"Co 3d": 74, "Se 4p": 17, "Pd 4d": 4, "the rest": 5}, "shares_within_0.3_eV_of_the_conduction_band_bottom_percent": {"Se 4p": 48, "Co 3d": 34, "Pd 4d": 7, "the rest": 10}, "shares_of_the_highest_filled_state_percent": {"Co 3d": 73, "Se 4p": 25, "the rest": 2}, "shares_of_the_lowest_empty_state_percent": {"Se 4p": 42, "Co 3d": 40, "Pd 4d": 4, "the rest": 14}}, "ground_state": {"method": "r²SCAN+rVV10", "program": "our DFT code", "energy_above_hull_meV_per_atom": 59, "magnetic_order": "antiferromagnetic"}, "notes_on_the_results": {"notes": ["The highest energy at which Cs 5p holds most of the states is −8.73 eV, and the next band begins 2.75 eV above that.", "The remaining notes are on the crystal's structure and ground state.", "Against the structure on which the magnetic orders were first compared, the lowest one's relaxation strains the crystal by up to 1.8%."]}, "run_times": {"this_property": ["Our DFT code, r²SCAN+rVV10 single point with density of states (9 atoms, 6×6×6 k-mesh, 11×11×11 k-mesh for the density of states, spin-polarised): 2.8 min on 16 vCPUs (Intel Xeon)."]}}